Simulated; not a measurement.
{"series": "Core levels after a step on amorphous SiO₂ with 4.1 OH per nm²: AlMe₂(OiPr) monomer loses one Me after another, the first as it arrives from the gas", "what_changes": "the number of ligands already lost", "about": "These values are gathered from the members' own records, and the series may have further members that aren't given here. A pair of members is compared in the methods that have both. The methods disagree on it if two put it in opposite orders, each by more than any stated margin, and it's otherwise too close to tell if one is within that margin. Signs are counted likewise. A percentage is null where the mean size is within the margin. Agreement between methods doesn't show that they're right.", "quantities": [{"quantity": "Al 2p3/2 binding energy from the clean face's vacuum level, in eV", "methods_and_checks": ["Plane-wave PAW DFT in VASP 6.6.1, as the difference of total energies with and without a core hole, corrected on a surface for the hole's periodic images. Each functional takes the same structure, which r²SCAN+rVV10 in our DFT code relaxed, mostly from a learned potential's proposal. Each element's binding energies are tied to one measured line, so the functionals' agreement on their size shows little, and it's their changes between members that test them. The runs have a frozen core, and on our test molecules r²SCAN's 2p shifts of Al, Si, P and S were on average 6 to 7% larger than all-electron PySCF's, by up to 0.6 eV, and some metals' were off by as large a share or more. A small shift whose initial- and final-state parts nearly cancel can be off by a larger one. A member with unlike atoms of an element gives the sort that its note names. Unless the quantity names an element, that atom can be of another element from one member to the next, as the one that binds comes first. Outside metals each face has its own zero, its vacuum level, so a change of binding energy between faces includes that of their potentials, and spectra wouldn't show it as it stands. Members can differ in their site and coverage, and their own records have the known errors."], "members": [{"member": "0", "note": "2p3/2 of Al in C4H10AlO, bonded to O and C, and to 2 O of the surface; its sort is unchecked against measurements", "r²SCAN": 79.62, "HSE06": 79.6, "PBEsol": 79.49}, {"member": "1", "note": "2p3/2 of Al in C3H7AlO, bonded to O, and to 3 O of the surface; its sort is unchecked against measurements", "r²SCAN": 80.48, "HSE06": 80.47, "PBEsol": 80.28}], "agreement": {"margin": 0.1, "all methods": {"on_each_member's_sign": {"agree": 2, "disagree": 0}, "on_each_pair's_order": {"agree": 1, "disagree": 0}}, "HSE06 against r²SCAN": {"on_each_member's_sign": {"agree": 2, "disagree": 0}, "on_each_pair's_order": {"agree": 1, "disagree": 0}, "mean_difference": -0.015, "mean_absolute_difference_as_percent_of_the_mean_size": 0.0, "mean_absolute_difference_in_changes_between_members_as_percent_of_their_mean_size": 1.2}, "PBEsol against r²SCAN": {"on_each_member's_sign": {"agree": 2, "disagree": 0}, "on_each_pair's_order": {"agree": 1, "disagree": 0}, "mean_difference": -0.165, "mean_absolute_difference_as_percent_of_the_mean_size": 0.2, "mean_absolute_difference_in_changes_between_members_as_percent_of_their_mean_size": 8.1}}}, {"quantity": "O 1s binding energy from the clean face's vacuum level, in eV", "methods_and_checks": ["Plane-wave PAW DFT in VASP 6.6.1, as the difference of total energies with and without a core hole, corrected on a surface for the hole's periodic images. Each functional takes the same structure, which r²SCAN+rVV10 in our DFT code relaxed, mostly from a learned potential's proposal. Each element's binding energies are tied to one measured line, so the functionals' agreement on their size shows little, and it's their changes between members that test them. The runs have a frozen core, and on our test molecules r²SCAN's 2p shifts of Al, Si, P and S were on average 6 to 7% larger than all-electron PySCF's, by up to 0.6 eV, and some metals' were off by as large a share or more. A small shift whose initial- and final-state parts nearly cancel can be off by a larger one. A member with unlike atoms of an element gives the sort that its note names. Unless the quantity names an element, that atom can be of another element from one member to the next, as the one that binds comes first. Outside metals each face has its own zero, its vacuum level, so a change of binding energy between faces includes that of their potentials, and spectra wouldn't show it as it stands. Members can differ in their site and coverage, and their own records have the known errors."], "members": [{"member": "0", "note": "1s of O in C4H10AlO, bonded to C and Al; its sort is unchecked against measurements", "r²SCAN": 537.05, "HSE06": 537.03, "PBEsol": 537.18}, {"member": "1", "note": "1s of O in C3H7AlO, bonded to C and Al; its sort is unchecked against measurements", "r²SCAN": 537.51, "HSE06": 537.48, "PBEsol": 537.61}], "agreement": {"margin": 0.1, "all methods": {"on_each_member's_sign": {"agree": 2, "disagree": 0}, "on_each_pair's_order": {"agree": 1, "disagree": 0}}, "HSE06 against r²SCAN": {"on_each_member's_sign": {"agree": 2, "disagree": 0}, "on_each_pair's_order": {"agree": 1, "disagree": 0}, "mean_difference": -0.025, "mean_absolute_difference_as_percent_of_the_mean_size": 0.0, "mean_absolute_difference_in_changes_between_members_as_percent_of_their_mean_size": 2.2}, "PBEsol against r²SCAN": {"on_each_member's_sign": {"agree": 2, "disagree": 0}, "on_each_pair's_order": {"agree": 1, "disagree": 0}, "mean_difference": 0.115, "mean_absolute_difference_as_percent_of_the_mean_size": 0.0, "mean_absolute_difference_in_changes_between_members_as_percent_of_their_mean_size": 6.5}}}, {"quantity": "C 1s binding energy from the clean face's vacuum level, in eV", "methods_and_checks": ["Plane-wave PAW DFT in VASP 6.6.1, as the difference of total energies with and without a core hole, corrected on a surface for the hole's periodic images. Each functional takes the same structure, which r²SCAN+rVV10 in our DFT code relaxed, mostly from a learned potential's proposal. Each element's binding energies are tied to one measured line, so the functionals' agreement on their size shows little, and it's their changes between members that test them. The runs have a frozen core, and on our test molecules r²SCAN's 2p shifts of Al, Si, P and S were on average 6 to 7% larger than all-electron PySCF's, by up to 0.6 eV, and some metals' were off by as large a share or more. A small shift whose initial- and final-state parts nearly cancel can be off by a larger one. A member with unlike atoms of an element gives the sort that its note names. Unless the quantity names an element, that atom can be of another element from one member to the next, as the one that binds comes first. Outside metals each face has its own zero, its vacuum level, so a change of binding energy between faces includes that of their potentials, and spectra wouldn't show it as it stands. Members can differ in their site and coverage, and their own records have the known errors."], "members": [{"member": "0", "note": "1s of C in C4H10AlO, bonded to 3 H and Al; its sort is unchecked against measurements", "r²SCAN": 289.12, "HSE06": 289.16, "PBEsol": 289.21}, {"member": "1", "note": "1s of C in C3H7AlO, bonded to H, O and 2 C; its sort is unchecked against measurements", "r²SCAN": 292.49, "HSE06": 292.54, "PBEsol": 292.5}], "agreement": {"margin": 0.1, "all methods": {"on_each_member's_sign": {"agree": 2, "disagree": 0}, "on_each_pair's_order": {"agree": 1, "disagree": 0}}, "HSE06 against r²SCAN": {"on_each_member's_sign": {"agree": 2, "disagree": 0}, "on_each_pair's_order": {"agree": 1, "disagree": 0}, "mean_difference": 0.045, "mean_absolute_difference_as_percent_of_the_mean_size": 0.0, "mean_absolute_difference_in_changes_between_members_as_percent_of_their_mean_size": 0.3}, "PBEsol against r²SCAN": {"on_each_member's_sign": {"agree": 2, "disagree": 0}, "on_each_pair's_order": {"agree": 1, "disagree": 0}, "mean_difference": 0.05, "mean_absolute_difference_as_percent_of_the_mean_size": 0.0, "mean_absolute_difference_in_changes_between_members_as_percent_of_their_mean_size": 2.4}}}, {"quantity": "shift from the substrate's own line, of a surface atom that the species has changed, in eV", "methods_and_checks": ["Plane-wave PAW DFT in VASP 6.6.1, as the difference of total energies with and without a core hole, corrected on a surface for the hole's periodic images. Each functional takes the same structure, which r²SCAN+rVV10 in our DFT code relaxed, mostly from a learned potential's proposal. Each element's binding energies are tied to one measured line, so the functionals' agreement on their size shows little, and it's their changes between members that test them. The runs have a frozen core, and on our test molecules r²SCAN's 2p shifts of Al, Si, P and S were on average 6 to 7% larger than all-electron PySCF's, by up to 0.6 eV, and some metals' were off by as large a share or more. A small shift whose initial- and final-state parts nearly cancel can be off by a larger one. A member with unlike atoms of an element gives the sort that its note names. Unless the quantity names an element, that atom can be of another element from one member to the next, as the one that binds comes first. Outside metals each face has its own zero, its vacuum level, so a change of binding energy between faces includes that of their potentials, and spectra wouldn't show it as it stands. Members can differ in their site and coverage, and their own records have the known errors."], "members": [{"member": "0", "note": "1s of surface O bonded to Si, and to Al of the species; its sort is unchecked against measurements", "r²SCAN": -1.13, "HSE06": -1.12, "PBEsol": -1.04}, {"member": "1", "note": "1s of surface O bonded to Si, and to Al of the species; its sort is unchecked against measurements", "r²SCAN": -0.87, "HSE06": -0.83, "PBEsol": -0.78}], "agreement": {"margin": 0.1, "all methods": {"on_each_member's_sign": {"agree": 2, "disagree": 0}, "on_each_pair's_order": {"agree": 1, "disagree": 0}}, "HSE06 against r²SCAN": {"on_each_member's_sign": {"agree": 2, "disagree": 0}, "on_each_pair's_order": {"agree": 1, "disagree": 0}, "mean_difference": 0.025, "mean_absolute_difference_as_percent_of_the_mean_size": 2.5, "mean_absolute_difference_in_changes_between_members_as_percent_of_their_mean_size": 11.5}, "PBEsol against r²SCAN": {"on_each_member's_sign": {"agree": 2, "disagree": 0}, "on_each_pair's_order": {"agree": 1, "disagree": 0}, "mean_difference": 0.09, "mean_absolute_difference_as_percent_of_the_mean_size": 9.0, "mean_absolute_difference_in_changes_between_members_as_percent_of_their_mean_size": 0.0}}}]}